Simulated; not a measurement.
{"formula": "In2TeS2", "space_group": "I4_1md", "property": "orbital make-up of the electronic states", "method": {"name": "r²SCAN+rVV10, with Löwdin's projections of the states", "program": "our DFT code", "known_error": "In our tests on 61 crystals, our DFT code and VASP agreed within 0.05 eV on a centre and 1 point on a share nine times in ten, but another choice of orbitals often changes a share by 10 to 60% of itself, and typically moves a centre by 0.1 eV, or by 0.3 for an early metal's d and 0.7 for a metal's p."}, "notes": ["Our DFT code projects the states on free atoms' orbitals, made orthogonal by Löwdin's method, and our own script averages over energy, so counts and shares are approximate.", "A shell's centre is the mean energy of the middle 80% of its filled states, over all its element's atoms, and its marks are the means around their 10% and 90% points. Its count includes its share of the bonds, so a formally empty shell has one too.", "Energies are from the valence-band top, and states are counted down to −17 eV. A shell may have gaps between its marks, so its centre is a mean and needn't be a level. Weight in a distant band can pull a mark far out, and the centre too.", "The shares of the highest filled and the lowest empty state are means over any states that are degenerate with them. Those within 0.3 eV can differ, since a flatter band nearby can outweigh that state.", "The rest of the states lies in shells that aren't named, such as most elements' outer s, or in no orbital, as between the atoms.", "These states are calculated without spin–orbit coupling, which would split In 5p and Te 5p.", "The remaining notes are on the crystal's structure and ground state.", "The gap in r²SCAN+rVV10 is typically 20 to 30% too narrow, by our tests."], "structure": {"cell": {"a": 7.529, "c": 10.933}, "sites": [["In", "8b", 0, 0.2285, 0], ["Te", "4a", 0, 0, 0.5844], ["S", "8b", 0, 0.2554, 0.2255]], "relaxed_in": "r²SCAN+rVV10", "starting_structure": "a calculated one, made by putting other elements into a structure from the Materials Project or the Crystallography Open Database and relaxing it with the learned potential PET-OMat"}, "values": {"filled_shells": {"In 5s": {"electrons_per_atom": 1.0, "centre_eV": -5.75, "lower_mark_eV": -12.0, "upper_mark_eV": -3.2}, "In 5p": {"electrons_per_atom": 1.6, "centre_eV": null, "lower_mark_eV": null, "upper_mark_eV": -1.4}, "Te 5s": {"electrons_per_atom": 1.8, "centre_eV": -9.9, "lower_mark_eV": -10.4, "upper_mark_eV": -5.9}, "Te 5p": {"electrons_per_atom": 4.4, "centre_eV": -1.2, "lower_mark_eV": -3.7, "upper_mark_eV": -0.1}, "S 3p": {"electrons_per_atom": 4.6, "centre_eV": -2.44, "lower_mark_eV": -5.1, "upper_mark_eV": -1.0}}, "shares_within_0.3_eV_of_the_valence_band_top_percent": {"Te 5p": 79, "S 3p": 14, "In 5p": 4, "In 5s": 1, "the rest": 2}, "shares_within_0.3_eV_of_the_conduction_band_bottom_percent": {"In 5s": 43, "Te 5p": 22, "S 3p": 18, "Te 5s": 3, "In 5p": 2, "the rest": 11}, "shares_of_the_highest_filled_state_percent": {"Te 5p": 78, "S 3p": 18, "In 5p": 2, "the rest": 1}, "shares_of_the_lowest_empty_state_percent": {"In 5s": 46, "Te 5p": 22, "S 3p": 16, "Te 5s": 3, "the rest": 13}}, "ground_state": {"method": "r²SCAN+rVV10", "program": "our DFT code", "energy_above_hull_meV_per_atom": 34, "magnetic_order": "none"}, "notes_on_the_results": {"notes": ["Part of In 5p lies far down, among the s bands, which pull its lower mark down to −12.4 eV, and can pull its centre too, which comes out at −5.01 eV, so neither is given as a value."]}, "run_times": {"this_property": ["Our DFT code, r²SCAN+rVV10 single point with density of states (10 atoms, 5×5×5 k-mesh, 10×10×10 k-mesh for the density of states): 33 s on 16 vCPUs (Intel Xeon)."]}}